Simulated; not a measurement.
{"formula": "BaSrAuSb", "space_group": "F-43m", "property": "orbital make-up of the electronic states", "method": {"name": "r²SCAN+rVV10, with Löwdin's projections of the states", "program": "our DFT code", "known_error": "In our tests on 61 crystals, our DFT code and VASP agreed within 0.05 eV on a centre and 1 point on a share nine times in ten, but another choice of orbitals often changes a share by 10 to 60% of itself, and typically moves a centre by 0.1 eV, or by 0.3 for an early metal's d and 0.7 for a metal's p."}, "notes": ["Our DFT code projects the states on free atoms' orbitals, made orthogonal by Löwdin's method, and our own script averages over energy, so counts and shares are approximate.", "A shell's centre is the mean energy of the middle 80% of its filled states, over all its element's atoms, and its marks are the means around their 10% and 90% points. Its count includes its share of the bonds, so a formally empty shell has one too.", "Energies are from the valence-band top, and states are counted down to −12 eV, or −17 for Ba 5p, Sb 5s and Sb 5p. A shell may have gaps between its marks, so its centre is a mean and needn't be a level. Weight in a distant band can pull a mark far out, and the centre too.", "The shares of the highest filled and the lowest empty state are means over any states that are degenerate with them. Those within 0.3 eV can differ, since a flatter band nearby can outweigh that state.", "The rest of the states lies in shells that aren't named, such as most elements' outer s, or in no orbital, as between the atoms. Most metals' empty p shells aren't projected on, so their neighbours' counts and shares take in part of that weight.", "The empty d shells of Ba and Sr are projected on for the shares, and not for the counts.", "The d shells of Ba and Sr are wide enough to take in part of the neighbours' states, so their weight in the filled states can be too high.", "These states are calculated without spin–orbit coupling, which would split Au 5d, Ba 5p and Sb 5p.", "The remaining notes are on the crystal's structure and ground state.", "Without spin–orbit coupling, a narrow gap in r²SCAN+rVV10 of a compound of Sb, Te, Hg or Tl can be too wide as well as too narrow."], "values": {"filled_shells": {"Ba 5p": {"electrons_per_atom": 6.0, "centre_eV": -13.53, "lower_mark_eV": -13.6, "upper_mark_eV": -13.2}, "Au 5d": {"electrons_per_atom": 9.9, "centre_eV": -3.71, "lower_mark_eV": -3.9, "upper_mark_eV": -3.5}, "Sb 5s": {"electrons_per_atom": 1.8, "centre_eV": -8.3, "lower_mark_eV": -8.5, "upper_mark_eV": -7.4}, "Sb 5p": {"electrons_per_atom": 4.8, "centre_eV": -1.35, "lower_mark_eV": -3.1, "upper_mark_eV": -0.6}}, "shares_within_0.3_eV_of_the_valence_band_top_percent": {"Sb 5p": 54, "Sr 4d": 9, "Ba 5d": 8, "Au 5d": 2, "Sb 5s": 1, "the rest": 25}, "shares_within_0.3_eV_of_the_conduction_band_bottom_percent": {"Ba 5d": 42, "Sr 4d": 26, "Sb 5s": 9, "Sb 5p": 5, "Au 5d": 1, "the rest": 17}, "shares_of_the_highest_filled_state_percent": {"Sb 5p": 58, "Ba 5d": 6, "Sr 4d": 6, "Au 5d": 3, "the rest": 27}, "shares_of_the_lowest_empty_state_percent": {"Ba 5d": 44, "Sr 4d": 27, "Sb 5s": 12, "Au 5d": 1, "the rest": 17}}, "structure": {"cell": {"a": 8.028}, "sites": [["Ba", "4a", 0, 0, 0], ["Sr", "4b", 0.5, 0.5, 0.5], ["Au", "4c", 0.25, 0.25, 0.25], ["Sb", "4d", 0.75, 0.75, 0.75]], "relaxed_in": "r²SCAN+rVV10", "starting_structure": "a calculated one from the Alexandria database"}, "ground_state": {"method": "r²SCAN+rVV10", "program": "our DFT code", "energy_above_hull_meV_per_atom": 29, "magnetic_order": "none"}, "notes_on_the_results": {"notes": ["The highest energy at which Ba 5p holds most of the states is −13.43 eV, and the next band begins 4.65 eV above that."]}, "run_times": {"this_property": ["Our DFT code, r²SCAN+rVV10 single point with density of states, 2 runs (4 atoms, 7×7×7 k-mesh, 12×12×12 k-mesh for the density of states): 18 to 21 s each on 4 vCPUs (AMD EPYC).", "Of these, the runs added for the analysis of the shells (methods run: r²SCAN+rVV10) used 84 vCPU-seconds.", "Of these, the runs added for the analysis of the band edges (methods run: r²SCAN+rVV10) used 72 vCPU-seconds.", "A calculation may also rest on runs that weren't added for it."]}}